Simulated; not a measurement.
{"material": "amorphous SiO₂/largely crystalline HfO₂ with an oxide layer of 75% Gd and 25% Ge", "family": "dipole layers between amorphous silica and largely crystalline hafnia", "design": {"dopant": "Ge", "codopant": "Gd", "share": 75}, "added_cations_1e14_per_cm2": {"Gd": 5.44, "Ge": 1.81}, "method": "Learned potentials made this structure. NEP89 quenched the two films, and PET-MAD relaxed them, and then, with every mass set to 25 u, melted the middle of the stack at 5000 K, held it at 3200 K for 4.5 ps, cooled it to 1400 K in 9 ps and then to 100 K, and relaxed it. r²SCAN in VASP at 420 eV (PAW, Γ point, dipole correction) then relaxed it for up to 12 steps, towards 0.12 eV/Å. Atoms tagged 0 stayed where the potentials put them, and those tagged 2 moved as one body. A threshold shift is the vacuum step of a blank, which is the same stack with a layer of HfO₂, less this stack's. The learned potential is poor for open 4f shells, so it melted Y in place of Gd, and only the DFT relaxation tells the two apart. There Gd is trivalent, with its 4f electrons held in the core, so their levels are left out of the gap. Our DFT code has no PAW file of Eu, Gd or Yb with 4f in the core, so VASP calculated these cells. The undoped ones are our DFT code's.", "check_against_measurements": "This method missed its check: for six elements, differences between mean shifts were 0.32 V off, where 0.25 was allowed and predicting no change gives 0.44. That supports a large change's direction, and not its size. The other quantities are unchecked. Measured with Gd alone, in other stacks: about −0.35 V from a cap of unknown dose, though +0.11 V without the gate's silicon overlayer (Caraveo-Frescas et al., Applied Physics Letters, 2012). No measured shift was compared for Ge.", "limits": "There is no silicon channel, gate metal or fixed charge, and the layer was put at the interface by hand. The potentials have no explicit long-range electrostatics. PET-MAD's energies favour large dipoles more than r²SCAN's do, so it probably exaggerates differences between layers. The slab's free faces can set its gap. The melt's height is fixed by an assumed volume for each oxide, which the added thickness mostly repeats.", "note": "This is one small glass. Its step scatters from glass to glass by 0.6 to 1.2 V, depending on the layer, so only the mean of many is a prediction. A state's shares are of its weight inside VASP's PAW spheres, and another division would give other shares.", "zero_of_the_shifts": "The blank only adds HfO₂ to HfO₂, which should shift nothing, yet its vacuum step lies 0.26 ± 0.05 V from that of the stack with no layer, for an unknown cause. So the zero of these shifts is unsure by about that much, and those from the blank were mostly more negative than the measured ones.", "threshold_shift_of_all_cells_V": {"mean": -0.382, "standard_error": 0.074, "cells": 127, "mean_from_the_stack_with_no_layer": -0.122}, "r2SCAN": {"vacuum_step_hafnia_less_silica_eV": -0.614, "slab_gap_eV": 3.786, "highest_filled_state_shares": {"Si": 0.0, "O": 0.92, "Hf": 0.08, "Ge": 0.0, "Gd": 0.0}, "lowest_empty_state_shares": {"Si": 0.0, "O": 0.25, "Hf": 0.59, "Ge": 0.03, "Gd": 0.12}, "threshold_shift_V": -0.547, "largest_force_left_eV_per_angstrom": 0.238, "dopants": {"Gd": {"effective_coordination_number": 5.68, "oxygen_bond_angstrom": 2.322, "share_of_its_oxygens_on_Si": 0.45, "share_of_its_oxygens_on_Hf": 0.71}, "Ge": {"effective_coordination_number": 4.42, "oxygen_bond_angstrom": 1.812, "share_of_its_oxygens_on_Si": 0.0, "share_of_its_oxygens_on_Hf": 1.0}}, "Si_O_Si_bridges": 42, "oxygens_on_one_Si": 12, "O_O_bonds": 0}, "structure_from_the_learned_potentials": {"cell_angstrom": [10.5, 10.5, 29.0], "elements": "Si Si O O Si O Si O Si Si O O O O O O Si O O Si O O Si O O O O O Si O O O O Si O O Si Si O O Si O Si Si O O Si Si O O O O O O Si O O O O O O O Si O O Si O Si Si O O Si O O O O O O Hf O Hf O O O Hf O O O O O O O Hf O O Hf O O O Hf O Hf Hf Hf Hf O Hf O Hf Hf O Hf O O O O O Hf O O Hf Hf O O Hf Hf O O O O O O O O O Hf Hf O O O Hf O Hf Hf Ge O Gd Gd Gd O Gd O O O Gd Gd O O O O Ge O O O O", "tags": "010100001110000111011110010011111110011000011100010101100011100111101110222111122111211111221222111121221221211221212112212121111211122211211112111111111111111111111", "positions_angstrom": [[4.026, 0.804, 5.979], [6.879, 3.581, 12.139], [7.85, 9.579, 5.133], [8.193, 5.92, 9.689], [6.425, 9.243, 5.89], [7.815, 1.216, 8.346], [9.622, 6.257, 5.808], [5.628, 2.714, 8.626], [4.85, 7.764, 10.745], [2.719, 2.652, 10.343], [2.094, 5.663, 11.994], [0.784, 2.546, 5.288], [5.471, 4.987, 5.339], [0.204, 5.222, 5.107], [9.85, 6.064, 7.427], [6.111, 7.568, 9.705], [6.748, 1.9, 9.458], [1.763, 10.103, 9.526], [6.724, 6.075, 7.4], [6.734, 6.231, 9.019], [10.221, 4.077, 9.214], [3.609, 3.928, 10.009], [10.346, 3.478, 10.688], [9.876, 7.841, 5.461], [8.093, 5.905, 5.298], [4.314, 9.308, 10.562], [2.8, 4.302, 5.227], [1.184, 4.244, 7.3], [8.646, 5.857, 11.253], [6.025, 0.648, 10.18], [1.319, 6.148, 9.346], [2.188, 2.074, 8.953], [5.351, 3.743, 12.523], [4.765, 4.052, 8.894], [5.764, 5.084, 9.561], [3.598, 0.368, 7.512], [8.024, 10.09, 8.256], [2.128, 6.625, 10.701], [7.532, 5.108, 12.15], [4.524, 2.376, 5.823], [1.084, 0.961, 5.591], [5.212, 10.276, 5.506], [9.383, 9.387, 5.702], [8.76, 8.997, 11.141], [9.61, 2.188, 11.193], [3.638, 1.511, 11.057], [1.238, 4.073, 5.688], [2.177, 0.593, 8.301], [4.113, 4.438, 7.48], [4.984, 0.173, 12.678], [6.049, 7.687, 5.492], [3.65, 6.827, 10.205], [2.629, 0.649, 5.11], [8.278, 9.279, 9.628], [8.393, 9.68, 15.393], [6.734, 9.429, 7.493], [9.28, 9.691, 7.308], [1.032, 0.646, 7.179], [7.187, 2.902, 10.664], [2.803, 3.376, 13.573], [1.508, 8.047, 11.13], [10.432, 10.447, 5.009], [4.257, 4.004, 5.922], [8.038, 8.201, 14.806], [9.982, 4.874, 11.602], [1.305, 9.643, 11.053], [10.171, 9.812, 11.286], [0.467, 5.274, 8.32], [4.758, 0.268, 11.097], [8.925, 7.419, 11.603], [1.87, 10.47, 12.291], [6.55, 6.152, 5.806], [5.62, 9.974, 23.179], [8.086, 8.555, 21.836], [3.07, 10.098, 23.292], [4.287, 6.154, 15.849], [2.081, 5.597, 14.61], [0.37, 1.336, 21.313], [1.148, 4.406, 13.33], [0.093, 10.126, 23.335], [9.922, 1.552, 22.982], [2.511, 0.207, 15.545], [0.399, 5.039, 21.15], [0.332, 5.97, 17.274], [9.689, 4.889, 22.849], [1.996, 10.266, 19.579], [7.431, 0.318, 14.694], [0.257, 2.402, 14.081], [9.887, 10.181, 14.848], [7.078, 2.729, 19.238], [3.182, 6.756, 23.22], [8.11, 4.703, 21.665], [5.341, 1.708, 19.215], [0.686, 3.214, 23.128], [8.555, 6.581, 23.31], [6.842, 10.16, 21.609], [6.202, 1.316, 17.188], [9.427, 4.204, 18.927], [5.458, 5.279, 21.13], [2.958, 8.538, 19.087], [5.65, 1.499, 21.373], [2.161, 6.455, 16.391], [4.325, 8.438, 22.73], [2.015, 3.21, 21.603], [1.677, 1.553, 18.382], [2.838, 8.465, 21.316], [1.726, 10.161, 21.686], [1.834, 6.726, 19.577], [4.377, 1.252, 22.983], [0.933, 9.642, 16.089], [4.46, 7.136, 19.167], [9.747, 8.23, 22.887], [0.495, 6.641, 23.191], [5.576, 8.53, 21.036], [2.915, 5.003, 21.375], [7.755, 5.33, 17.033], [5.903, 1.942, 23.991], [0.747, 4.94, 18.927], [0.245, 0.327, 17.593], [8.772, 3.161, 23.691], [7.051, 6.53, 21.792], [4.024, 5.111, 19.385], [8.161, 1.071, 22.261], [1.544, 3.147, 19.593], [4.444, 5.139, 22.884], [7.583, 4.728, 18.979], [10.041, 4.675, 14.848], [6.978, 10.312, 19.533], [3.57, 1.482, 17.921], [3.601, 3.216, 23.053], [0.405, 8.409, 21.347], [2.325, 8.394, 17.22], [4.619, 9.639, 18.4], [5.674, 6.968, 23.166], [2.855, 1.347, 21.461], [1.808, 6.665, 21.621], [6.647, 2.36, 15.222], [4.262, 3.19, 19.827], [6.133, 4.494, 23.67], [6.315, 7.389, 17.161], [4.476, 0.17, 16.442], [8.345, 9.65, 16.998], [6.156, 8.278, 18.887], [6.962, 3.008, 22.751], [5.89, 5.712, 16.61], [0.781, 2.937, 17.011], [9.219, 0.998, 12.959], [3.122, 1.222, 13.562], [6.161, 8.997, 13.602], [4.823, 1.627, 15.021], [8.349, 1.025, 18.052], [5.214, 7.438, 12.295], [8.604, 2.396, 16.179], [7.573, 2.639, 13.327], [9.253, 6.506, 15.826], [4.255, 5.079, 13.798], [5.568, 4.81, 18.138], [6.018, 4.338, 15.322], [7.346, 6.683, 19.737], [0.593, 7.756, 15.508], [10.175, 3.06, 15.652], [1.423, 3.19, 11.204], [4.986, 9.218, 15.336], [7.849, 9.768, 12.21], [2.669, 5.044, 17.875]]}, "structure_after_r2SCAN": {"cell_angstrom": [10.5, 10.5, 29.0], "elements": "Si Si O O Si O Si O Si Si O O O O O O Si O O Si O O Si O O O O O Si O O O O Si O O Si Si O O Si O Si Si O O Si Si O O O O O O Si O O O O O O O Si O O Si O Si Si O O Si O O O O O O Hf O Hf O O O Hf O O O O O O O Hf O O Hf O O O Hf O Hf Hf Hf Hf O Hf O Hf Hf O Hf O O O O O Hf O O Hf Hf O O Hf Hf O O O O O O O O O Hf Hf O O O Hf O Hf Hf Ge O Gd Gd Gd O Gd O O O Gd Gd O O O O Ge O O O O", "tags": "010100001110000111011110010011111110011000011100010101100011100111101110222111122111211111221222111121221221211221212112212121111211122211211112111111111111111111111", "positions_angstrom": [[4.026, 0.804, 5.979], [6.998, 3.636, 12.013], [7.85, 9.579, 5.133], [8.256, 5.942, 9.641], [6.425, 9.243, 5.89], [7.815, 1.216, 8.346], [9.622, 6.257, 5.808], [5.628, 2.714, 8.626], [4.892, 7.83, 10.65], [2.752, 2.679, 10.303], [2.279, 5.714, 11.814], [0.784, 2.546, 5.288], [5.471, 4.987, 5.339], [0.204, 5.222, 5.107], [9.85, 6.064, 7.427], [6.196, 7.592, 9.691], [6.812, 1.964, 9.433], [1.782, 10.126, 9.537], [6.724, 6.075, 7.4], [6.783, 6.244, 9.006], [10.234, 4.084, 9.196], [3.628, 3.965, 9.982], [10.388, 3.473, 10.659], [9.876, 7.841, 5.461], [8.093, 5.905, 5.298], [4.426, 9.39, 10.499], [2.8, 4.302, 5.227], [1.184, 4.244, 7.3], [8.729, 5.896, 11.196], [6.132, 0.767, 10.264], [1.315, 6.206, 9.294], [2.199, 2.088, 8.928], [5.464, 3.729, 12.357], [4.794, 4.074, 8.883], [5.791, 5.114, 9.553], [3.598, 0.368, 7.512], [8.024, 10.09, 8.256], [2.203, 6.719, 10.57], [7.593, 5.187, 12.094], [4.524, 2.376, 5.823], [1.084, 0.961, 5.591], [5.212, 10.276, 5.506], [9.383, 9.387, 5.702], [8.785, 9.026, 11.138], [9.689, 2.144, 11.093], [3.671, 1.538, 11.004], [1.238, 4.073, 5.688], [2.177, 0.593, 8.301], [4.113, 4.438, 7.48], [5.014, 0.223, 12.661], [6.049, 7.687, 5.492], [3.686, 6.975, 9.99], [2.629, 0.649, 5.11], [8.3, 9.296, 9.626], [8.424, 9.856, 15.411], [6.734, 9.429, 7.493], [9.28, 9.691, 7.308], [1.032, 0.646, 7.179], [7.364, 3.043, 10.517], [2.998, 3.558, 13.418], [1.585, 8.096, 11.125], [10.432, 10.447, 5.009], [4.257, 4.004, 5.922], [8.192, 8.4, 14.726], [10.047, 4.895, 11.546], [1.336, 9.686, 11.069], [10.204, 9.824, 11.283], [0.467, 5.274, 8.32], [4.826, 0.341, 11.088], [9.008, 7.446, 11.568], [1.882, 10.539, 12.3], [6.55, 6.152, 5.806], [5.991, 10.378, 22.847], [8.457, 8.959, 21.505], [3.441, 10.502, 22.961], [4.572, 6.487, 15.478], [2.267, 5.814, 14.397], [0.741, 1.731, 20.985], [1.356, 4.54, 13.17], [0.464, 10.53, 23.004], [10.293, 1.956, 22.651], [2.57, 0.733, 15.736], [0.771, 5.436, 20.817], [0.675, 6.326, 16.989], [10.06, 5.293, 22.518], [2.359, 10.615, 19.265], [7.455, 0.452, 14.666], [0.491, 2.501, 13.909], [9.934, 10.409, 14.995], [7.422, 3.166, 18.994], [3.552, 7.16, 22.888], [8.481, 5.107, 21.334], [5.654, 2.216, 18.99], [1.056, 3.618, 22.797], [8.926, 6.985, 22.978], [7.212, 10.564, 21.278], [6.43, 1.742, 16.978], [9.739, 4.645, 18.619], [5.847, 5.684, 20.807], [3.363, 8.882, 18.823], [6.02, 1.903, 21.042], [2.49, 6.799, 16.084], [4.696, 8.842, 22.399], [2.386, 3.614, 21.272], [1.95, 1.861, 18.091], [3.208, 8.869, 20.985], [2.097, 10.565, 21.354], [2.279, 7.044, 19.268], [4.748, 1.656, 22.652], [1.13, 9.913, 16.059], [4.867, 7.513, 18.856], [10.118, 8.634, 22.556], [0.866, 7.045, 22.86], [5.938, 8.945, 20.703], [3.286, 5.407, 21.044], [8.046, 5.669, 16.738], [6.273, 2.346, 23.659], [1.086, 5.278, 18.624], [0.373, 0.592, 17.55], [9.143, 3.565, 23.36], [7.422, 6.934, 21.461], [4.33, 5.558, 19.076], [8.531, 1.475, 21.93], [1.867, 3.482, 19.266], [4.815, 5.543, 22.553], [7.895, 5.144, 18.695], [10.26, 4.829, 14.592], [7.253, 10.775, 19.271], [3.887, 1.884, 17.799], [3.972, 3.62, 22.722], [0.785, 8.796, 21.023], [2.532, 8.706, 17.052], [4.963, 9.965, 18.097], [6.044, 7.372, 22.835], [3.226, 1.751, 21.13], [2.179, 7.069, 21.29], [6.801, 2.633, 15.061], [4.565, 3.654, 19.628], [6.504, 4.898, 23.339], [6.519, 7.708, 16.799], [4.683, 0.594, 16.334], [8.228, 9.819, 17.027], [6.586, 8.694, 18.482], [7.333, 3.412, 22.42], [6.168, 6.013, 16.291], [0.981, 3.201, 16.787], [9.332, 1.025, 12.93], [3.188, 1.392, 13.534], [6.141, 9.037, 13.642], [4.977, 1.949, 14.85], [8.655, 1.392, 17.892], [5.162, 7.427, 12.213], [8.796, 2.641, 15.922], [7.738, 2.716, 13.173], [9.6, 6.744, 15.508], [4.441, 5.36, 13.439], [5.864, 5.145, 17.843], [6.274, 4.614, 15.05], [7.709, 7.117, 19.393], [0.934, 8.107, 15.215], [10.385, 3.238, 15.423], [1.468, 3.233, 11.169], [4.735, 9.598, 15.135], [7.869, 9.785, 12.202], [2.997, 5.39, 17.547]]}, "run_times": ["melt and quench of 2 cells with the learned potential PET-MAD, 64 runs (165 atoms): 3,140 to 6,475 s each on 4 vCPUs (AMD EPYC, Intel Xeon).", "r²SCAN relaxation in VASP, 128 runs (165 atoms): 1,196 to 7,557 s each on 16 vCPUs (AMD EPYC, Intel Xeon).", "HSE06 single point in VASP, 4 runs (165 atoms): 1,632 to 2,377 s each on 16 vCPUs (AMD EPYC)."]}